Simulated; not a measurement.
{"formula": "LaCu4", "space_group": "I4/mmm", "property": "Bader charges", "method": {"name": "r²SCAN, with Bader's analysis of the density", "program": "our DFT code", "known_error": "In our tests on over 100 crystals, our DFT code's and VASP's mean charges of an element differed by 0.01 e in the median, and by about 0.3 e at most, in perchlorates, where our DFT code's match a calculation with all the electrons."}, "notes": ["Sites are numbered by element in the order of the structure's list, and are given only where an element's atoms differ by 0.05 e or more.", "A Bader charge is not an oxidation state: in a salt it's usually smaller, and in an alloy it also counts how the atoms share the space.", "Our own script averages the atoms' charges, and gives any maximum of the density on a bond between two like atoms of a non-metal or metalloid to those atoms.", "Electrons between the atoms, as in an electride, count as an atom's unless the density has a maximum there."], "caution": "The crystal's structure or ground state is in some doubt; see the notes after the results.", "values": {"mean_charges_e": {"La": 1.54, "Cu": -0.38}, "charges_of_unlike_sites_e": {"Cu1": -0.31, "Cu2": -0.45}, "mean_basin_volumes_Å3": {"La": 21.6, "Cu": 15.9}}, "structure": {"cell": {"a": 4.159, "c": 9.834}, "sites": [["La", "2a", 0, 0, 0], ["Cu", "4d", 0, 0.5, 0.25], ["Cu", "4e", 0, 0, 0.3773]], "relaxed_in": "r²SCAN", "starting_structure": "a calculated one from the Alexandria database"}, "ground_state": {"method": "r²SCAN", "program": "our DFT code", "energy_above_hull_meV_per_atom": 53, "magnetic_order": "none"}, "notes_on_the_results": {"notes": ["The remaining notes are on the crystal's structure and ground state.", "Another structure of this formula, a measured one (COD 1524922) in space group I-4m2, lies 45 meV per atom below the crystal."]}, "run_times": {"this_property": ["Our DFT code, r²SCAN single point with Bader charges (5 atoms, 1,125 k-points): 18 s on 4 vCPUs (Intel Xeon)."]}}